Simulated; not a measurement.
{"formula": "Sc2TeSe2", "space_group": "Immm", "property": "point defect", "of": {"defect": "Se on Te's site"}, "method": {"name": "HSE06 supercell at one k-point, with the atoms held where r²SCAN+rVV10 left them after a search in PBEsol, and corrected for its size", "program": "VASP 6.6.1, with our DFT code for the band gap and the permittivities, and pydefect 0.10.1 for the correction"}, "notes": ["Charges from +2 to −2 were calculated, in a supercell of 50 atoms whose images lie 11.4 Å apart. There, at one mean-value k-point, away from Γ, VASP relaxed 14 defect structures with PBEsol, and then, with r²SCAN+rVV10, the best at each charge that the defect held. A relaxation stops, often at its first step in the second functional, once it is predicted to gain under 4 meV more in the first or 8 meV in the second, and that gain is counted. One that runs out of steps may have up to 50 meV left. The size correction (after Kumagai and Oba) uses a static permittivity of 17 to 25 by axis.", "An electron that might trap itself beside it wasn't sought. Only the nearest neighbours are listed, so longer bonds may be left out.", "The remaining notes are on the crystal's structure and ground state.", "Without spin–orbit coupling, a narrow gap in r²SCAN+rVV10 of a compound of Sb, Te, Hg or Tl can be too wide as well as too narrow.", "With spin–orbit coupling a gap in r²SCAN+rVV10 is usually too narrow, so it needn't be nearer the real one than the gap without."], "structure": {"cell": {"a": 3.96, "b": 5.354, "c": 12.522}, "sites": [["Sc", "4i", 0, 0, 0.1687], ["Te", "2b", 0, 0.5, 0.5], ["Se", "4j", 0.5, 0, 0.3142]], "relaxed_in": "r²SCAN+rVV10", "starting_structure": "a calculated one, made by putting other elements into a structure from the Materials Project or the Crystallography Open Database and relaxing it with the learned potential PET-OMat"}, "values": {"host_band_gap_eV": 1.34, "stable_charges": [0], "transition_levels": []}, "ground_state": {"method": "r²SCAN+rVV10", "program": "our DFT code", "energy_above_hull_meV_per_atom": 33, "magnetic_order": "none"}, "notes_on_the_results": {"notes": ["VASP then ran HSE06 on one of the defect's structures and on the perfect cell, with the atoms held. Those are the states that were stable in r²SCAN or might become so, and the hybrid hasn't tested any other charge. The valence-band top is the perfect cell's highest level, moved by r²SCAN's step from its k-point to the true top, and the gap of 1.3 eV is HSE06's by our DFT code. These values leave out spin–orbit coupling, which narrows the ground state's gap by 0.15 eV.", "The defect is neutral at every Fermi level, with no level found in the gap. No positive state was found to be stable in the gap. No negative state was found to be stable in the gap.", "Counting from the valence-band top, the study from r²SCAN+rVV10's energies, in the same gap, has no level in the gap.", "At a charge of 0, it has 4 Sc at 2.76 Å, where Te had 4 Sc at 2.90 Å."], "on_the_method": {"known_error": "This sort of defect wasn't checked systematically, but donors' levels deeper than 0.1 eV were 0.3 eV from measured ones on average, and anion vacancies' 0.5 eV."}}, "run_times": {"this_property": ["Our DFT code, r²SCAN single point, 2 runs (5 atoms): 7 s (72 k-points) and 12 s (320 k-points) on 4 vCPUs (AMD EPYC).", "Our DFT code, r²SCAN single point with band energies, 2 runs (5 atoms, 72 k-points): 8 s (bands at 28 k-points) and 10 s (bands at 78 k-points) on 4 vCPUs (AMD EPYC).", "Our DFT code, HSE06 single point with band energies (5 atoms, 135 k-points, bands at 6 k-points): 76 s on 16 vCPUs (AMD EPYC).", "Our DFT code, r²SCAN single point with band energies (5 atoms, 144 k-points, bands at 4 k-points): 7 s on 4 vCPUs (AMD EPYC).", "Our DFT code, r²SCAN DFPT Γ-point phonons, permittivity and Born charges with their ground state (5 atoms, 135 k-points, further k-points of its own for the field's response): 27 s on 16 vCPUs (AMD EPYC).", "pydefect, finite-size charge corrections, 14 runs: 2 to 5 s each on 4 vCPUs (AMD EPYC), summing to 42 s.", "Its runs, timed or not, include those on the perfect crystal, and the semilocal search for the defect's structures."]}}